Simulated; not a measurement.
{"formula": "Si3N4", "crystal": "β-Si3N4", "space_group": "P6_3/m", "property": "how much a point defect lowers the lattice thermal conductivity", "of": {"defect": "Se on N's site", "site": "2c (0.3333, 0.6667, 0.25)", "charge": 1, "unpaired_electrons": 0, "guest's_distance_from_that_site_in_r²SCAN_Å": 0.0, "masses_amu": {"Se": 79.0, "N": 14.0}, "1e20_per_cm3_as_percent_of_the_atoms": 0.1}, "series": ["Defects on N's site in β-Si3N4, at a charge of +1, as scatterers of heat", "Se on N's site in β-Si3N4, at each charge, as a scatterer of heat", "Se on N's site in different crystals, at a charge of +1, as a scatterer of heat"], "method": {"programs": "VASP 6.6.1 for the forces, phono3py 4.13 for three-phonon scattering and the Boltzmann equation, FourPhonon 1.3 for four-phonon scattering, and our own scripts for the sum over the three lowest branches, isotope scattering (by Tamura's formula), relaxations, force constants and T-matrix", "steps": ["The defect's spin and starting structure were taken from a separate search of ours in VASP, among several structures. By that search's energies in r²SCAN, set against HSE06's band edges, this is its stable charge for Fermi levels from 0.53 to 3.79 eV above the valence-band top, in a gap of 5.77 eV.", "It was relaxed in r²SCAN in supercells of 84 and 210 sites, and from r²SCAN's structure in HSE06 and in PBEsol in 84, each at that method's own lattice constants, in a uniform background charge. Its distances and stretching constants are given for the large supercell in r²SCAN, and for the small one in the other two.", "In each of those, force constants were calculated for the guest and its first neighbours, and for any far-moved or spin-bearing atoms and their neighbours, by moves of ±0.02 Å, with symmetry used for equivalent atoms. In r²SCAN's small supercell that was done for the nearest 21 atoms, out to about the second neighbours, and every method takes the outer ones' part from there. HSE06 and PBEsol take the change from the small supercell to the large one from r²SCAN. Further out, to about 9 Å, the change in the force constants comes from the defect's strain and the pure crystal's third-order constants.", "Each phonon's rate of scattering is the T-matrix's, which holds to all orders for one defect in an endless crystal (after Mingo and others, 2010). It's averaged over the defect's orientations, multiplied by the concentration, and added to the phonon's other rates. A rate that is given for a frequency is a weighted mean over the phonons within about 12% of it, each scaled to it as the fourth power (or within about 20% and as the square, for the pure crystal's). So near a sharp resonance it can be far from the rate at that very frequency. Mass and bonds interfere, so their separate parts don't add up to the whole. A resonance here is a frequency at which one scattering channel's phase shift rises through an odd multiple of π/2, where that channel scatters as strongly as it can. It may be sharp or very broad, and is counted only if the shift goes on by at least 0.1π before it falls back. The shifts are found with the crystal's spectrum smoothed over about 0.2% of its highest frequency, so a resonance that needs a sharper feature of that spectrum, such as a flat band's edge, isn't counted. In 200 tests on coarser grids of frequencies and wavevectors, 96% gave the same result within 3%. In the others the lowest resonance moved by up to 60%, or was found on only one grid.", "The pure crystal was relaxed in each method, at 0 K and with no thermal expansion. HSE06's was relaxed in r²SCAN with the hybrid's change in the forces and stress added, as found in a supercell of 84 atoms.", "Its harmonic force constants come from moving each atom by ±0.02 Å, in r²SCAN in a supercell of 210 atoms. HSE06's and PBEsol's are those, plus the method's own difference from r²SCAN in 84 atoms. Each supercell has one k-point, away from Γ, and a cutoff of 420 eV. The dipoles' long-range part has VASP's Born charges in PBEsol, and the electronic permittivity in r²SCAN from our DFT code. It's multiplied by 1.01 in HSE06 and 0.93 in PBEsol, as fitted to their distant force constants.", "Its third- and fourth-order constants were fitted to the forces in small, randomly shaken supercells, in r²SCAN and in PBEsol. HSE06 has no fit of its own. It takes r²SCAN's, with the third order multiplied by 1.01, the ratio of the two methods' cubic forces in one shaken supercell.", "The conductivity is the lattice's alone, with three-phonon, four-phonon and natural isotope scattering, and is a mean over directions unless one is named. Relaxation times were summed over a mesh of 1,701 wavevectors, except in the three lowest branches, which our own script summed over 6,000 distinct ones that crowd towards Γ. There the three- and four-phonon rates are interpolated, with the three-phonon ones near Γ calculated on meshes two and four times as fine. For longer waves than were calculated, both are taken to fall as the square of the frequency. What the full solution of the Boltzmann equation adds to the relaxation times' result was taken from a mesh of 275 wavevectors, and the tunnelling between branches was added."], "known_error": "This method missed our pass mark against measurements at 300 K. For 11 impurities that give few free carriers, r²SCAN's added thermal resistivity is typically off by a factor of 1.6, either way, where the mark was 1.5. The worst three are off by 2.5 to 3, and the conductivity itself typically by 22%. Of 21 pairs of their samples that differ clearly, 15 are in the right order. A twelfth impurity gave no result. It's much worse for dopants that give free carriers. For five in Si, 3C-SiC and GaN, the measured added resistivity is typically four times r²SCAN's, and can be far more, probably because the carriers' own scattering is left out. So these values aren't those of a crystal with that many free carriers. The change in the force constants is cut off beyond the nearest atoms, in every method alike. Against r²SCAN's own forces for a frozen sound wave, on ten dopants, that put the bonds' part of the scattering off by about 10% in the middle of the acoustic band, and by a typical factor of 1.5 (2.7 at worst) at the lowest frequencies tested, either way. Against published calculations of 12 defects, r²SCAN's added resistivity is within 40% for nine. For three shallow dopants it's about two to four times smaller than theirs, which we haven't explained."}, "results": {"r²SCAN": {"mean_conductivity_at_300_K_without_free_carriers_W_per_m_K": {"pure": 208, "1e17 per cm³": 207, "1e18 per cm³": 201, "1e19 per cm³": 166, "1e20 per cm³": 90.6, "1e21 per cm³": 35.3}, "defects_per_cm3_that_lower_it_by": {"a tenth": 3.6e+18, "half": 6.8e+19}, "with_1e20_defects_per_cm3": {"fall_at_300_K_percent": 56, "added_thermal_resistivity_at_300_K_m_K_per_kW": 6.2, "conductivity_at_300_K_with_part_of_the_scattering_W_per_m_K": {"the change of mass alone": 113, "the change of the bonds alone": 134}, "other_conductivities_W_per_m_K": {"across c, at 300 K": {"pure": 143, "with_defects": 66.3}, "along c, at 300 K": {"pure": 337, "with_defects": 139}, "at 200 K": {"pure": 395, "with_defects": 130}, "at 400 K": {"pure": 137, "with_defects": 70.8}, "at 600 K": {"pure": 80.8, "with_defects": 50.1}, "with boundaries that limit free paths to 20 nm, at 300 K": {"pure": 25.1, "with_defects": 18.5}, "with boundaries that limit free paths to 100 nm, at 300 K": {"pure": 66.8, "with_defects": 35.9}, "with boundaries that limit free paths to 1000 nm, at 300 K": {"pure": 143, "with_defects": 56.8}}, "below_which_half_of_the_heat_is_carried_by_relaxation_times_at_300_K": {"frequency_THz": {"pure": 5.0}, "free_path_nm": {"pure": 260}}, "mean_scattering_rates_of_phonons_at_300_K_per_ns": {"2 THz": {"by_the_defects": 1.6, "by_their_mass_alone": 0.84, "by_their_bonds_alone": 0.22, "in_the_pure_crystal": 5.8}, "3 THz": {"by_the_defects": 32, "by_their_mass_alone": 7.3, "by_their_bonds_alone": 2.5, "in_the_pure_crystal": 13}, "4 THz": {"by_the_defects": 280, "by_their_mass_alone": 29, "by_their_bonds_alone": 5.1, "in_the_pure_crystal": 17}, "6 THz": {"by_the_defects": 130, "by_their_mass_alone": 130, "by_their_bonds_alone": 130, "in_the_pure_crystal": 37}, "8 THz": {"by_the_defects": 100, "by_their_mass_alone": 74, "by_their_bonds_alone": 120, "in_the_pure_crystal": 52}, "12 THz": {"by_the_defects": 110, "by_their_mass_alone": 48, "by_their_bonds_alone": 92, "in_the_pure_crystal": 86}}}, "lowest_resonance": {"frequency_THz": 3.7}, "the_guest's_neighbours": [{"to": "3 Si", "distance_Å": 2.18, "stretching_constant_eV_per_Å2": 13.1}], "N's_neighbours_in_the_pure_crystal": [{"to": "3 Si", "distance_Å": 1.73, "stretching_constant_eV_per_Å2": 16.2}], "principal_stiffnesses_against_moving_that_atom_alone_eV_per_Å2": {"Se": [7.0, 30.5, 30.5], "N in the pure crystal": [10.6, 39.2, 39.2]}}, "HSE06": {"mean_conductivity_at_300_K_without_free_carriers_W_per_m_K": {"pure": 207, "1e17 per cm³": 206, "1e18 per cm³": 200, "1e19 per cm³": 166, "1e20 per cm³": 90.3, "1e21 per cm³": 35.1}, "defects_per_cm3_that_lower_it_by": {"a tenth": 3.6e+18, "half": 6.8e+19}, "with_1e20_defects_per_cm3": {"fall_at_300_K_percent": 56, "added_thermal_resistivity_at_300_K_m_K_per_kW": 6.3, "conductivity_at_300_K_with_part_of_the_scattering_W_per_m_K": {"the change of mass alone": 113, "the change of the bonds alone": 133}, "other_conductivities_W_per_m_K": {"across c, at 300 K": {"pure": 143, "with_defects": 66.3}, "along c, at 300 K": {"pure": 336, "with_defects": 138}, "at 200 K": {"pure": 391, "with_defects": 128}, "at 400 K": {"pure": 137, "with_defects": 70.9}, "at 600 K": {"pure": 81.0, "with_defects": 50.3}, "with boundaries that limit free paths to 20 nm, at 300 K": {"pure": 25.3, "with_defects": 18.7}, "with boundaries that limit free paths to 100 nm, at 300 K": {"pure": 67.2, "with_defects": 36.2}, "with boundaries that limit free paths to 1000 nm, at 300 K": {"pure": 143, "with_defects": 57.0}}, "below_which_half_of_the_heat_is_carried_by_relaxation_times_at_300_K": {"frequency_THz": {"pure": 5.0}, "free_path_nm": {"pure": 260}}, "mean_scattering_rates_of_phonons_at_300_K_per_ns": {"2 THz": {"by_the_defects": 1.6, "by_their_mass_alone": 0.84, "by_their_bonds_alone": 0.22, "in_the_pure_crystal": 6.0}, "3 THz": {"by_the_defects": 34, "by_their_mass_alone": 7.3, "by_their_bonds_alone": 2.4, "in_the_pure_crystal": 13}, "4 THz": {"by_the_defects": 250, "by_their_mass_alone": 29, "by_their_bonds_alone": 5.1, "in_the_pure_crystal": 17}, "6 THz": {"by_the_defects": 140, "by_their_mass_alone": 130, "by_their_bonds_alone": 130, "in_the_pure_crystal": 37}, "8 THz": {"by_the_defects": 100, "by_their_mass_alone": 73, "by_their_bonds_alone": 120, "in_the_pure_crystal": 53}, "12 THz": {"by_the_defects": 110, "by_their_mass_alone": 48, "by_their_bonds_alone": 92, "in_the_pure_crystal": 86}}}, "lowest_resonance": {"frequency_THz": 3.6}, "the_guest's_neighbours": [{"to": "3 Si", "distance_Å": 2.18, "stretching_constant_eV_per_Å2": 13.3}], "N's_neighbours_in_the_pure_crystal": [{"to": "3 Si", "distance_Å": 1.73, "stretching_constant_eV_per_Å2": 16.6}], "principal_stiffnesses_against_moving_that_atom_alone_eV_per_Å2": {"Se": [6.7, 30.7, 30.7], "N in the pure crystal": [10.7, 40.0, 40.0]}}, "PBEsol": {"mean_conductivity_at_300_K_without_free_carriers_W_per_m_K": {"pure": 165, "1e17 per cm³": 164, "1e18 per cm³": 160, "1e19 per cm³": 135, "1e20 per cm³": 74.9, "1e21 per cm³": 28.9}, "defects_per_cm3_that_lower_it_by": {"a tenth": 4.2e+18, "half": 7.7e+19}, "with_1e20_defects_per_cm3": {"fall_at_300_K_percent": 55, "added_thermal_resistivity_at_300_K_m_K_per_kW": 7.3, "conductivity_at_300_K_with_part_of_the_scattering_W_per_m_K": {"the change of mass alone": 94.1, "the change of the bonds alone": 106}, "other_conductivities_W_per_m_K": {"across c, at 300 K": {"pure": 113, "with_defects": 54.5}, "along c, at 300 K": {"pure": 267, "with_defects": 116}, "at 200 K": {"pure": 306, "with_defects": 105}, "at 400 K": {"pure": 110, "with_defects": 58.9}, "at 600 K": {"pure": 65.5, "with_defects": 41.8}, "with boundaries that limit free paths to 20 nm, at 300 K": {"pure": 23.3, "with_defects": 17.3}, "with boundaries that limit free paths to 100 nm, at 300 K": {"pure": 59.0, "with_defects": 32.7}, "with boundaries that limit free paths to 1000 nm, at 300 K": {"pure": 118, "with_defects": 50.1}}, "below_which_half_of_the_heat_is_carried_by_relaxation_times_at_300_K": {"frequency_THz": {"pure": 4.9}, "free_path_nm": {"pure": 210}}, "mean_scattering_rates_of_phonons_at_300_K_per_ns": {"2 THz": {"by_the_defects": 2.3, "by_their_mass_alone": 1.1, "by_their_bonds_alone": 0.32, "in_the_pure_crystal": 7.8}, "3 THz": {"by_the_defects": 94, "by_their_mass_alone": 8.6, "by_their_bonds_alone": 2.9, "in_the_pure_crystal": 17}, "4 THz": {"by_the_defects": 300, "by_their_mass_alone": 52, "by_their_bonds_alone": 6.5, "in_the_pure_crystal": 21}, "6 THz": {"by_the_defects": 130, "by_their_mass_alone": 110, "by_their_bonds_alone": 130, "in_the_pure_crystal": 45}, "8 THz": {"by_the_defects": 100, "by_their_mass_alone": 60, "by_their_bonds_alone": 110, "in_the_pure_crystal": 66}, "12 THz": {"by_the_defects": 120, "by_their_mass_alone": 54, "by_their_bonds_alone": 97, "in_the_pure_crystal": 110}}}, "lowest_resonance": {"frequency_THz": 3.2}, "the_guest's_neighbours": [{"to": "3 Si", "distance_Å": 2.19, "stretching_constant_eV_per_Å2": 12.6}], "N's_neighbours_in_the_pure_crystal": [{"to": "3 Si", "distance_Å": 1.73, "stretching_constant_eV_per_Å2": 16.2}], "principal_stiffnesses_against_moving_that_atom_alone_eV_per_Å2": {"Se": [5.7, 28.5, 28.5], "N in the pure crystal": [9.2, 37.8, 37.8]}}}, "agreement": "At 300 K, 1e20 of these defects per cm³ lower the mean conductivity by 56% in r²SCAN, 56% in HSE06 and 55% in PBEsol. So the methods agree closely on the added resistivity, whose largest value is 1.17 times the smallest. Beside that of the N that it replaces, the guest's mean stiffness is 24% lower in r²SCAN, 25% lower in HSE06 and 26% lower in PBEsol. In r²SCAN the change of mass alone scatters more than that of the bonds; in HSE06 and PBEsol the changes of mass and of the bonds scatter about equally. The lowest resonance is at 3.7 THz in r²SCAN, 3.6 THz in HSE06 and 3.2 THz in PBEsol.", "structure": {"host": {"cell_in_Å": {"r²SCAN": {"a": 7.605, "c": 2.906}, "HSE06": {"a": 7.598, "c": 2.902}, "PBEsol": {"a": 7.626, "c": 2.911}}, "sites_in_r²SCAN": [["Si", "6h", 0.1754, 0.406, 0.25], ["N", "2c", 0.3333, 0.6667, 0.25], ["N", "6h", 0.3303, 0.299, 0.25]], "starting_structure": "a measured one from the Crystallography Open Database"}, "the_guest's_place_in_r²SCAN_as_fractions_of_the_cell": [0.333, 0.667, 0.25], "nearby_atoms_in_r²SCAN_in_Å_from_the_guest_with_x_along_a_and_y_in_the_plane_of_a_and_b": [["Se", 0.0, 0.0, 0.0], ["Si", -0.22, -2.17, 0.0], ["Si", -1.77, 1.28, 0.0], ["Si", 1.99, 0.89, 0.0], ["N", 0.0, 0.0, -2.91], ["N", 0.0, 0.0, 2.91], ["N", 1.42, -2.57, 0.0], ["N", -2.93, 0.06, 0.0], ["N", 1.52, 2.51, 0.0], ["N", 2.57, 0.31, 1.49], ["N", -1.01, -2.38, 1.49], ["N", -1.56, 2.07, 1.49], ["N", 2.57, 0.31, -1.49], ["N", -1.01, -2.38, -1.49], ["N", -1.56, 2.07, -1.49]]}, "notes": {"on all the methods": ["These values are for this defect alone, spread at random, with no clusters or precipitates. The higher concentrations may be far more than the crystal can dissolve.", "A charged defect comes with free carriers or with other defects that balance its charge, and their own scattering is left out, as is any heat that carriers conduct. For a shallow dopant, the free carriers can scatter more than the dopant does.", "The charge's pull on the ions is included only within the supercell. In 16 tests in r²SCAN, carrying it on to 11 Å by Coulomb's law typically raised the added resistivity by about 10% (from −4 to +21%), so it's probably a little low here, unless other charges screen that pull. The rates at the lowest frequencies typically rose by half, and at most nearly threefold, while some others fell. In 56 more tests it moved the lowest resonance by over 10% in about a tenth, and at most by a factor of two.", "In r²SCAN the defect has less symmetry in the small supercell than in the large one. So where HSE06 and PBEsol split neighbours or stiffnesses that are alike in r²SCAN, that's probably their small supercell's doing.", "Spin–orbit coupling is left out.", "In r²SCAN, the added resistivity at 1e20 per cm³ changes by 1.2% without the finest mesh of wavevectors, by relaxation times, and by 0.48% if the second neighbours' own force constants come from the strain alone.", "Our conductivity of pure β-Si3N4 is about twice the measured one in r²SCAN and HSE06, and 1.5 times in PBEsol. Li and others (1999) found 69 W/(m K) across c and 180 along it, in single grains of a ceramic, and Tatsumi, Togo and Tanaka (arXiv:1612.08480), who quote that, calculated nearly the same. We haven't explained the gap, though fresh force constants in PBEsol gave our own value again within 5%. So our conductivities, and the shares by which defects lower them, may be much too high.", "The pure crystal's own force constants and scattering rates were calculated once beforehand, in 600 core-hours, which the runs below leave out.", "VASP prints its BRMIX warning once in a charged cell's first, rough run, since that starts from neutral atoms' density. That one is harmless."]}, "run_times": ["r²SCAN relaxation in VASP (84 atoms): 408 s on 16 vCPUs (Intel Xeon).", "r²SCAN force constants in VASP, 2 runs (84 atoms): 776 to 1,733 s each on 16 vCPUs (AMD EPYC).", "the change in the force constants, and the supercell's stability, 4 runs: 1 to 2 s each on 4 vCPUs (AMD EPYC, Intel Xeon).", "r²SCAN relaxation in VASP (210 atoms): 1,423 s on 32 vCPUs (AMD EPYC).", "r²SCAN force constants in VASP, 4 runs (210 atoms): 923 to 1,893 s each on 32 vCPUs (AMD EPYC, Intel Xeon).", "the T-matrix, and the Boltzmann equation in phono3py, 3 runs: 147 to 184 s each on 16 vCPUs (AMD EPYC, Intel Xeon).", "the scattering's phase shifts, for any resonances, 3 runs: 82 to 84 s each on 16 vCPUs (AMD EPYC).", "HSE06 relaxation in VASP (84 atoms): 438 s on 16 vCPUs (AMD EPYC).", "HSE06 force constants in VASP, 3 runs (84 atoms): 1,081 to 2,456 s each on 16 vCPUs (AMD EPYC, Intel Xeon).", "PBEsol relaxation in VASP (84 atoms): 104 s on 16 vCPUs (AMD EPYC).", "PBEsol force constants in VASP (84 atoms): 832 s on 16 vCPUs (Intel Xeon)."]}